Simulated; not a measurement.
{"formula": "CuSe", "space_group": "Cmcm", "property": "vacancy", "of": {"defect": "Se vacancy", "site": ["Se", "8f", 0, 0.4857, 0.5699], "charge": 0}, "method": {"name": "r²SCAN supercell, relaxed in a fixed cell", "program": "dft", "known_error": "In 25 pure metals the vacancy's energy was 0.3 eV from the measured one on average and up to 1.1 eV off; no alloy or metallic compound was checked, and of magnetic compounds only two oxides, whose O vacancies were 0.3 and 0.9 eV too high."}, "notes": ["It is in a supercell of 96 atoms that repeats every 10.5 Å.", "In the compound the chemical potential of Se is at most its element's, and wherever it is lower, the vacancy costs less by as much.", "An element's sites are numbered in the order in which the structure lists them.", "The remaining notes are on the crystal's structure and ground state.", "A real form can lie above another if it is made at high pressure or temperature. DFT can also misrank two forms, as r²SCAN puts rutile above anatase, and hcp Co above bcc."], "values": {"formation_energy_with_its_atom_put_in_its_element_eV": 1.66, "the_same_with_no_atom_moved_eV": 2.57, "element_as": "trigonal Se (space group P3_121)", "change_of_net_moment_muB": 0.0}, "structure": {"cell": {"a": 3.933, "b": 6.993, "c": 17.148}, "sites": [["Cu", "4c", 0, 0.081, 0.25], ["Cu", "8f", 0, 0.1522, 0.6112], ["Se", "4c", 0, 0.7538, 0.25], ["Se", "8f", 0, 0.4857, 0.5699]], "relaxed_in": "r²SCAN", "starting_structure": "a calculated one from the Materials Project"}, "ground_state": {"method": "r²SCAN", "program": "dft", "energy_above_hull_meV_per_atom": 19, "magnetic_order": "none"}, "notes_on_the_results": {"notes": ["Of the sites that DFT relaxed, the cheapest is Se2. The energy with no atom moved is rough, since it adds the gain by relaxing as found on the relaxation's coarser k-points.", "Relaxing moves the nearest atoms: 3 Cu by 0.57 Å outwards on average; 1 Se by 0.49 Å inwards. The distances that shorten by 0.4 Å or more, to under 3.6 Å, are 2 Cu–Cu from 3.61 to 2.78 Å, 2 Cu–Cu from 3.93 to 3.38 Å and 2 Cu–Cu from 4.01 to 3.49 Å.", "The final run's finer k-points raised the vacancy's energy by 0.11 eV, which is included. The vacancy is set against the supercell relaxed without it, which lies 0.06 eV under the undistorted crystal. A learned potential (PET-OMat) gave DFT its first guesses. It also pushed the atoms around this vacancy to look for other minima, and the lowest that it reached in that way led DFT to the same energy as another starting structure. From the undistorted crystal, DFT reached the same energy. Also relaxed: Se1 from its first guess, 0.61 eV higher (its largest move is Cu's 1.10 Å and its shortest new contact is Cu–Cu at 2.52 Å); Se1 from the undistorted crystal, 1.44 eV higher (its largest move is Cu's 0.37 Å). That comparison is only on the relaxation's coarser k-points.", "The remaining notes are on the crystal's structure and ground state.", "The crystal lies 19 meV per atom above another structure of this formula, one from our own calculations in space group P-3m1."]}, "run_times": {"this_property": ["The learned potential PET-OMat, relaxations of a supercell with a vacancy (95 atoms, 2 defect positions): 5.2 min on 16 vCPUs (Intel Xeon).", "r²SCAN relaxation in a fixed cell, 6 runs (8 k-points): from 1.9 min (95 atoms, 6 steps) to 3.0 min (95 atoms, 5 steps) on 16 vCPUs (Intel Xeon), summing to 13 min.", "r²SCAN single point, 15 runs: from 34 s (12 atoms, 768 k-points) to 9.4 min (95 atoms, 96 k-points) on 16 vCPUs, summing to 45 min.", "r²SCAN single point (12 atoms, 64 k-points): 27 s on 4 vCPUs (Intel Xeon).", "Together these used 17 vCPU-hours.", "Its runs, timed or not, include those on the perfect crystal, but not any shared ones behind its element's energy."]}}